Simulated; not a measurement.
{"formula": "Ag2GeS3", "space_group": "Cmc2_1", "property": "a calculation that gave no result", "of": {"calculation": "a search for hops corrected by DFT", "settings": {"ion": "Ag", "by": "interstitial", "directions": 3}}, "method": {"name": "a search for hops corrected by DFT, for the crystal as relaxed in r²SCAN", "program": "UPET 0.3.1, and the DFT code"}, "notes": ["The remaining notes are on the crystal's structure and ground state.", "r²SCAN puts Cu's and Ag's filled d levels too high, so such a compound's gap is typically 0.6 to 1.1 eV too narrow, and can close."], "caution": "The crystal's structure or ground state is in some doubt; see the notes after the results.", "structure": {"cell": {"a": 11.814, "b": 7.04, "c": 6.451}, "sites": [["Ag", "8b", 0.1549, 0.1475, 0], ["Ge", "4a", 0, 0.3407, 0.4713], ["S", "4a", 0, 0.3592, 0.8348], ["S", "8b", 0.1565, 0.1956, 0.3889]], "relaxed_in": "r²SCAN", "starting_structure": "a calculated one from the Materials Project"}, "ground_state": {"method": "r²SCAN", "program": "dft", "energy_above_hull_meV_per_atom": 5, "magnetic_order": "none"}, "notes_on_the_results": {"notes": ["No barrier is given for interstitial Ag in all three directions, since one candidate hop's saddle wasn't reached or wasn't sought, and the learned potential's rough energy halfway along it leaves open that this hop gives a lower path. The search ran in the learned potential PET-MAD, in a supercell of 48 atoms that repeats every 9.5 Å, with the crystal's lattice held. The interstitial is made by adding Ag⁺, against a uniform background charge. As the potential relaxes it, without DFT, the interstitial can rest in several forms. Form A is at (0.22, 0.44, 0.11), with 4 S at 2.53 to 2.93 Å and 2 Ge at 3.20 to 3.67 Å. Form B, which is 0.02 eV higher, is a pair of Ag atoms 2.77 Å apart that share one Ag site. Form C, which is 0.02 eV higher, is at (0.26, 0.35, 0.20), with 2 S at 2.41 to 2.45 Å, 2 more S at 3.01 to 3.15 Å and 3 Ge at 3.51 to 3.99 Å. Form D, which is 0.06 eV higher, is a pair of Ag atoms 2.74 Å apart that share one Ag site. In r²SCAN, with the potential's correction for the cell's size, form C is the lowest, and form B is as low, form A is 0.05 eV higher and form D is 0.06 eV higher. Energies are counted from the interstitial's lowest form, and the potential's values, with the same correction for the cell's size, are in brackets. Those values, all of the potential's other figures below and the lengths of the hops come from structures that the potential relaxed and DFT didn't. The interstitial's hops calculated in r²SCAN are one from form B to form C, of 1.03 Å along ⟨122⟩, with its saddle at 0.02 eV (0.02); one from form D to form D, in which 3 atoms move together, by 2.95, 1.73 and 1.73 Å, at 0.04 eV (0.07); one from form B to form A, in which 3 atoms move together, by 2.31, 2.21 and 1.03 Å, at 0.06 eV (0.05); one from form B to form C, in which 3 atoms move together, by 2.61, 2.19 and 1.03 Å, at 0.06 eV (0.06); one from form B to form D, in which 3 atoms move together, by 1.84, 1.73 and 1.03 Å, at 0.06 eV (0.06); one from form C to form D, in which 2 atoms move together, by 1.81 and 1.73 Å, at 0.06 eV (0.06); one from form C to form A, of 0.98 Å along ⟨122⟩, at 0.08 eV (0.05); one from form B to form A, in which 2 atoms move together, by 1.03 and 0.91 Å, at 0.09 eV (0.04); one from form C to form A, in which 2 atoms move together, by 2.30 and 2.21 Å, at 0.11 eV (0.13); one from form B to form D, in which 3 atoms move together, by 2.21, 2.05 and 1.30 Å, at 0.13 eV (0.13). For the saddle at 0.04 eV, DFT's energy is that of a structure which the potential relaxed and DFT didn't. The potential's own energies, on structures that it relaxed and DFT didn't, give 0.13 eV. Taken as they stand, DFT's give a path in all three directions at 0.11 eV, which includes 0.00 eV for the cell's size, from structures that the potential relaxed and DFT didn't. That figure fails a check, so it may be far off, and doesn't count as a value. In the supercell the potential has 0.06 eV for the saddle that limits its own easiest path, and on the same structures, with no atom moved, a second potential, PET-OMat, has 0.03 eV.", "The remaining notes are on the crystal's structure and ground state.", "The crystal lies 5 meV per atom above another structure of this formula, one from our own calculations in space group Cc."]}, "run_times": {"this_calculation": ["The learned potential PET-MAD, relaxations and nudged elastic bands for an interstitial's hops, then single points of the smaller cell in PET-OMat (49 atoms, at least 32 paths, minima and saddles relaxed again with 289 atoms): 34 min on 16 vCPUs (AMD EPYC).", "The learned potential PET-MAD, finite-difference Hessian to precondition DFT's steps, 14 runs (49 atoms): 31 to 43 s each on 4 vCPUs (AMD EPYC), summing to 9.0 min.", "r²SCAN single point, 27 runs (49 atoms, 4 k-points, charged cell): 22 to 36 s each on 4 vCPUs (AMD EPYC), summing to 13 min.", "Together these used 10 vCPU-hours."]}}